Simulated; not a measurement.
{"formula": "TlCaIO6", "space_group": "P-31c", "property": "relaxed structure and formation energy", "method": {"name": "r²SCAN", "program": "our DFT code", "known_error": "On oxides and halides in our tests, it missed measured formation enthalpies by 0.07 eV per atom and volumes by 1% on average. Its competing phases and elements may have used any of our builds. Put on one zero, their energies agreed within 0.13 meV per atom in nine of ten, but about one magnetic run in fifty ended in another state."}, "notes": ["A learned potential took the relaxation's first steps, and DFT finished it. No distortion of lower symmetry was looked for, except any that an order of spins or orbitals brings, so the crystal may be unstable against one.", "The values with spin–orbit coupling rest on a further run, with no atom moved. All the others leave it out. In our tests on six compounds, our DFT code and VASP differed by 0.01 eV per atom on average in the coupling's effect on the formation energy.", "The hull is built from a list of measured and predicted phases of these elements, in the same method. Most of those were relaxed by a learned potential and then loosely by DFT, which in a few left the potential's cell as it was.", "Without spin–orbit coupling, which lowers free atoms of Tl, Pb, Bi and Po, the cohesive energy is too high.", "The formation energy is relative to hcp Tl, fcc Ca, solid I₂ and O₂ molecules.", "Our list of phases has no other structure of this formula, so none was compared.", "The gap in r²SCAN is typically 20 to 30% too narrow, by our tests."], "values": {"formation_energy_eV_per_atom": -1.193, "energy_above_hull_meV_per_atom": 8, "cohesive_energy_eV_per_atom": 3.69, "band_gap_eV": 2.2, "gap_is_direct": false, "least_direct_gap_eV": 2.25, "density_g_per_cm3": 6.17, "volume_Å3_per_atom": 13.98, "magnetic_order": "none", "formation_energy_with_spin_orbit_eV_per_atom": -1.172, "band_gap_with_spin_orbit_eV": 2.21, "least_direct_gap_with_spin_orbit_eV": 2.24, "dimensions_of_bonding": 3, "is_polar": false, "nearest_neighbours_Å": {"I–O": 1.89, "Tl–O": 2.25, "Ca–O": 2.4}, "neighbours": {"Tl": "6 O at 2.25 Å [TlO₆ octahedron, angles 72 to 99°]", "Ca": "6 O at 2.40 Å [CaO₆ octahedron]", "I": "6 O at 1.89 Å [IO₆ octahedron]", "O": "1 I at 1.89 Å, 1 Tl at 2.25 Å and 1 Ca at 2.40 Å"}, "shortest_distances_of_other_pairs_Å": {"Tl–Ca": 3.98}, "lowest_mixture_of_other_formulas": [{"formula": "Tl6IO12", "space_group": "R-3", "share_of_atoms": 0.352, "formation_energy_eV_per_atom": -0.712, "structure_is_from": "Alexandria"}, {"formula": "Ca5I2O12", "space_group": "P2_1/c", "share_of_atoms": 0.308, "formation_energy_eV_per_atom": -2.1, "structure_is_by_analogy": true}, {"formula": "Ca(IO3)2", "space_group": "P2_1/c", "share_of_atoms": 0.271, "formation_energy_eV_per_atom": -1.118, "structure_is_from": "the Materials Project"}, {"formula": "O2", "space_group": "C2/m", "share_of_atoms": 0.069, "formation_energy_eV_per_atom": -0.028, "structure_is_from": "the Materials Project"}], "energy_above_that_mixture_meV_per_atom": 8}, "structure": {"cell": {"a": 5.497, "c": 9.611}, "sites": [["Tl", "2c", "1/3", "2/3", 0.25], ["Ca", "2b", 0, 0, 0], ["I", "2d", "2/3", "1/3", 0.25], ["O", "12i", 0.0502, 0.3866, 0.6374]], "relaxed_in": "r²SCAN", "before_relaxation": {"source": "a calculated one from the Alexandria database", "space_group": "P-31c", "cell": {"a": 5.558, "c": 9.782}, "sites": [["Tl", "2c", "1/3", "2/3", 0.25], ["Ca", "2b", 0, 0, 0], ["I", "2d", "2/3", "1/3", 0.25], ["O", "12i", 0.0499, 0.3867, 0.6374]]}}, "notes_on_the_results": {"notes": ["Through its 6 O, Tl shares edges with 3 I, and corners with 6 Ca. Through its 6 O, Ca shares corners with 6 Tl and 6 I. Through its 6 O, I shares edges with 3 Tl, and corners with 6 Ca.", "The relaxed crystal is itself among the listed phases, one from Alexandria.", "No moments survive from a start with parallel spins.", "The band gap is indirect, from a point near k = (0.66, −0.32, 0.44) to Γ. The least direct gap lies at Γ. Here k is in the reciprocal axes of the conventional cell."]}, "run_times": {"relaxation_and_ground_state": ["The learned potential PET-MAD, first guess at the structure, which DFT may not use (18 atoms): 11 s on 4 vCPUs (AMD EPYC).", "Our DFT code, r²SCAN single point, 3 runs (18 atoms): from 15 s (32 k-points) to 24 s (196 k-points) on 4 vCPUs (Intel Xeon), summing to 56 s.", "Our DFT code, r²SCAN relaxation (18 atoms, 48 k-points, 6 steps): 20 s on 4 vCPUs (Intel Xeon).", "Our DFT code, r²SCAN single point with band energies (18 atoms, 48 k-points, bands at 52 k-points): 11 s on 16 vCPUs (Intel Xeon).", "Our DFT code, r²SCAN single point with band energies, 2 runs (18 atoms, 48 k-points): 19 s (bands at 15 k-points) and 29 s (bands at 21 k-points) on 4 vCPUs (Intel Xeon).", "Our DFT code, r²SCAN+SOC single point with band energies (18 atoms, 32 k-points, bands at 11 k-points): 19 s on 16 vCPUs (Intel Xeon).", "Together these used 17 vCPU-minutes."]}}